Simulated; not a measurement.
{"formula": "Rb3Pu(PO4)2", "space_group": "C2/m", "property": "effective masses", "method": {"name": "r²SCAN without spin–orbit coupling or phonons, as the bare bands' conductivity masses, averaged over each edge's carriers at 300 K", "program": "The DFT code and BoltzTraP2 26.3.1"}, "notes": ["A carrier's mass is the harmonic mean over directions.", "The distance to the next band is the least at one k-point, among the states within 0.1 eV of the edge.", "A density-of-states mass is that of one band with both spins which would hold as many carriers.", "The moments are held in their order, which a real crystal may have lost at 300 K. Another order, even of nearly the same energy, can halve or double a heavy mass.", "Values are capped at 50 mₑ. A heavier mass is only rough, and the interpolation's noise can make it far too light.", "In reality an actinide's 5f bands are much changed by spin–orbit coupling and by correlation, which are left out, so the figures for any edge that is made of them are only a rough guide.", "Coordinates of k are in the reciprocal axes of the conventional cell.", "The remaining notes are on the crystal's structure and ground state.", "A partly filled 5f shell has several states in r²SCAN, and a calculation can end in one that is up to 0.1 eV per atom above the lowest, with another gap and another ranking of the magnetic orders. An order of the 5f electrons can distort a crystal far more here than it really does: in our tests it strained a cubic one by 3.5%.", "r²SCAN puts the filled 5f levels of plutonium too high and the empty ones too low, so the real gap may be much wider than r²SCAN's, as it was by 1.5 to 2 eV in our tests of three dioxides.", "With spin–orbit coupling a gap in r²SCAN is usually too narrow, so it needn't be nearer the real one than the gap without.", "r²SCAN can choose the wrong magnetic order, or give one to a crystal that really has none."], "caution": "Some of these results are doubtful; see the notes after them.", "structure": {"cell": {"a": 9.985, "b": 5.747, "c": 8.229, "beta": 91.15}, "sites": [["Rb", "2a", 0, 0, 0], ["Rb", "4i", 0.3138, 0, 0.2376], ["Pu", "2c", 0, 0, 0.5], ["P", "4i", 0.3454, 0, 0.7259], ["O", "4i", 0.2194, 0, 0.6126], ["O", "4i", 0.3045, 0, 0.9025], ["O", "8j", 0.0685, 0.2806, 0.3107]], "relaxed_in": "r²SCAN", "starting_structure": "a calculated one from the Alexandria database"}, "values": {"electron_mass_mₑ": 19, "electron_masses_by_direction_mₑ": {"along b": 7.2, "at 2° from a": "over 50", "at 2° from the normal to the ab plane": "over 50"}, "electron_density_of_states_mass_mₑ": 13, "effective_density_of_conduction_states_at_300_K_per_cm3": 1.2e+21, "conduction_bottom_at": "zone-boundary point k = (0.5, 0.5, −0.5)", "distance_to_the_next_conduction_band_of_its_spin_eV": 0.0, "distance_to_the_conduction_bottom_of_the_other_spin_eV": 1.42, "hole_mass_mₑ": "over 50", "hole_masses_by_direction_mₑ": {"along b": "over 50", "along a": "over 50", "along c": "over 50"}, "hole_density_of_states_mass_mₑ": 24, "effective_density_of_valence_states_at_300_K_per_cm3": 2.9e+21, "valence_top_at": "near k = (0, 0.32, 0)", "distance_to_the_next_valence_band_of_its_spin_eV": 0.15, "distance_to_the_valence_top_of_the_other_spin_eV": 2.73}, "ground_state": {"method": "r²SCAN", "program": "dft", "energy_above_hull_meV_per_atom": 0, "magnetic_order": "ferromagnetic", "kind_of_order_is_decided_in_this_method": false}, "notes_on_the_results": {"notes": ["Electrons, whose edge lies at the zone-boundary point k = (0.5, 0.5, −0.5): 7.17 mₑ along b, 65 at 2° from a and 260 at 2° from the normal to the ab plane, with a harmonic mean of 18.9. Their density-of-states mass, that of one band with both spins which would hold as many carriers as all their valleys do, is 13.5 mₑ. At the edge's own wavevector, the next band of its spin lies 0.13 eV higher. Among the states within 0.1 eV of the edge, that vertical distance falls to zero. The other spin's edge lies about 1.42 eV higher.", "The valence band comes within 0.02 eV of its top at the zone-boundary point k = (0.5, 0.5, −0.5) too.", "Holes, whose edge lies at a point near k = (0, 0.32, 0): 250 mₑ along b, 260 along a and 2000 along c, with a harmonic mean of 360. Their band comes within 0.02 eV of that edge at the zone-boundary point k = (0.5, 0.5, −0.5), where the gap counts as direct. Their density-of-states mass, that of one band with both spins which would hold as many carriers as all their valleys do, is 24.0 mₑ. At the edge's own wavevector, the next band of its spin lies 0.17 eV lower. Among the states within 0.1 eV of the edge, that vertical distance falls to about 0.15 eV. The other spin's edge lies about 2.73 eV lower.", "The gap of these bands, 1.25 eV, is well under HSE06's, 3.86, so their edges may be other states than the real ones, or have other shapes.", "The remaining notes are on the crystal's structure and ground state.", "The crystal's relaxation moved far from the starting structure.", "The crystal's relaxation began in space group P-3m1 with 14 atoms in the primitive cell, and didn't keep that symmetry.", "The ground state's moments on plutonium are the spins alone, without the orbital moments that spin–orbit coupling brings. The real moments on plutonium, and their order, may be quite different, or they may vanish.", "The magnetic order is undecided, since the lowest states are too close to rank with confidence."], "on_the_method": {"known_error": "We have no test on magnets or on bands as narrow as its electrons' and holes', whose masses depend strongly on the functional, and whose real carriers often hop as small polarons."}}, "run_times": {"this_property": ["r²SCAN single point with band energies, 5 runs (14 atoms, 180 k-points, spin-polarised): from 34 s (bands at 69 k-points) to 2.4 min (bands at 306 k-points) on 16 vCPUs (Intel Xeon), summing to 6.9 min.", "BoltzTraP2, band interpolation and Boltzmann transport (14 atoms, 6 bands, 335 irreducible k-points): 7 s on 4 vCPUs (Intel Xeon).", "Together these used 1.8 vCPU-hours."]}}